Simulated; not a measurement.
{"formula": "BaMnSnF6", "space_group": "P3", "property": "Bader charges", "method": {"name": "r²SCAN+U (U = 1.7 eV on Mn), with Bader's analysis of the density", "program": "our DFT code", "known_error": "In our tests on over 100 crystals, our DFT code's and VASP's mean charges of an element differed by 0.01 e in the median, and by about 0.3 e at most, in perchlorates, where our DFT code's match a calculation with all the electrons."}, "notes": ["A Bader charge is not an oxidation state: in a salt it's usually smaller, and in an alloy it also counts how the atoms share the space.", "Our own script averages the atoms' charges, and gives any maximum of the density on a bond between two like atoms of a non-metal or metalloid to those atoms.", "The values leave out spin–orbit coupling.", "The remaining notes are on the crystal's structure and ground state.", "In our tests on five chlorides and bromides, the gap in r²SCAN with a U was up to 1.5 eV too narrow. We have tested no fluoride, whose gap may be several eV too narrow.", "r²SCAN+U can choose the wrong magnetic order, or give one to a crystal that really has none."], "caution": "The crystal's structure or ground state is in some doubt; see the notes after the results.", "structure": {"cell": {"a": 6.056, "c": 4.402}, "sites": [["Ba", "1a", 0, 0, 0], ["Mn", "1b", "1/3", "2/3", 0.3502], ["Sn", "1c", "2/3", "1/3", 0.4294], ["F", "3d", 0.0827, 0.7726, 0.5275], ["F", "3d", 0.4547, 0.0252, 0.0979]], "relaxed_in": "r²SCAN+U (U = 1.7 eV on Mn)", "starting_structure": "a calculated one from the Alexandria database"}, "values": {"mean_charges_e": {"Ba": 1.74, "Mn": 1.63, "Sn": 1.61, "F": -0.83}, "mean_basin_volumes_Å3": {"Ba": 23.0, "Mn": 10.9, "Sn": 20.3, "F": 14.3}}, "ground_state": {"method": "r²SCAN+U", "program": "our DFT code", "energy_above_hull_meV_per_atom": 53, "magnetic_order": "antiferromagnetic", "kind_of_order_is_decided_in_this_method": false}, "notes_on_the_results": {"notes": ["The remaining notes are on the crystal's structure and ground state.", "The magnetic order is undecided, since the lowest states are too close to rank with confidence.", "The gap depends on the order: in r²SCAN+U and on the same k-points, another state, with a net moment of 5.0 μB per formula unit, has a gap that is 0.05 eV narrower."]}, "run_times": {"this_property": ["Our DFT code, r²SCAN+U single point with Bader charges (18 atoms, 144 k-points, spin-polarised): 84 s on 16 vCPUs (AMD EPYC)."]}}